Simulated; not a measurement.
{"material": "amorphous Ge₀.₉Si₀.₁O₂ on Ge", "family": "amorphous insulators on silicon, germanium and other cubic channels", "design": {"channel": "Ge", "host": "Ge", "guest": "Si", "share": 0.1, "nitrogen": 0}, "what": "one periodic stack of amorphous Ge₀.₉Si₀.₁O₂ and Ge(001), with two interfaces", "formula": "Ge130O110Si5", "method": "A stack is periodic, with two abrupt interfaces on Ge(001), and has no native oxide, interlayer, hydrogen or fixed charge. The insulator has just enough extra anions to take the electrons of the faces' cut bonds. The insulator was melted and quenched between the faces by the learned potential PET-MAD, with every mass set to 25 u, under restraints that keep the channel whole, its back bonds free of anions, the anions apart and the film unpolarised. Then r²SCAN relaxed it for up to about eight steps at one k-point, with the channel's inner planes held, and lined up the two sides by the potentials at their atoms. The insulator's edges are medians over 6 cells of the glass alone, which PET-MAD quenched and r²SCAN relaxed. They are from PBE0 with 1/ε∞ of exact exchange, in one snapshot of PET-MAD's zero-point and 300 K vibrations. The channel's edges are HSE06's at r²SCAN's lattice, with the valence edge raised as spin–orbit coupling raises r²SCAN's. The code is our DFT code, but for the channel's lattice and spin–orbit shift and the glass's ε∞, which are VASP's.", "check_against_measurements": {"summary": "This method failed its check, against internal photoemission from one group on 12 channels and photoemission from seven groups on silicon. Between channels, a change in the insulator's conduction edge over the channel's valence edge was 0.68 eV off (root mean square), where 0.5 was allowed and predicting no change gives 0.70. A change of insulator was 0.69 eV off for electrons, against 0.64, and 0.87 for holes, against 0.92. Without silica, both were about twice as far off as predicting no change. Against internal photoemission, the conduction edges of insulators other than silica lay 0.5 eV too low on silicon, on average, and 0.5 eV too high on germanium. Barriers for holes were 0.7 eV too high on average, and Al₂O₃'s and HfO₂'s on silicon 0.9 to 2.3 eV too high. Nine of the alloy channels weren't compared, SiGe among them. The channel's gap, which the barrier for electrons subtracts, is unchecked, as are the density, the permittivity and the bonds.", "properties": {}}, "caveats": ["The potential feels no long-range field, and it sets where the ions near the interface end up, and so the interface's dipole. Melting eight pairs again in r²SCAN moved their mean barriers by up to 0.7 eV, and the standard errors leave that out.", "A stack has a gap if r²SCAN gives it over 0.3 eV at its one k-point. The others are averaged in, and the mean is unsound if they are the majority.", "By our own rule, a cell is partly crystallised if its cations' strongest Bragg peak is over half a perfect crystal's. Glassy ones have 0.15 to 0.4 of it, and some lie between.", "The hybrid's gaps of these glasses can miss those of real films by about 2 eV either way. Silica's is 9.9 eV against a measured 8.9 (Afanas'ev and Stesmans, 2000)."], "this_stack": {"electron_barrier_ev": 1.739, "hole_barrier_ev": 4.905, "r2scan_gap_at_one_k_point_ev": 0.073}, "mean_of_all_stacks": {"electron_barrier_ev": 1.56, "hole_barrier_ev": 5.084, "percent_with_a_gap": 50.0}, "partly_crystallised": false, "strongest_bragg_peak_of_the_cations": 0.212, "mean_atom_of_the_channel_faces": {"bonds_to_insulator_anions": 2.125, "bonds_to_insulator_cations": 0.0, "bonds_along_the_face": 0.0, "share_with_under_four_bonds": 0.0}, "largest_force_left_ev_angstrom": 0.055, "quench_ps": 14.4, "structure_from_learned_potential": {"lattice_angstrom": [[11.361, 0.0, 0.0], [0.0, 11.361, 0.0], [0.0, 0.0, 34.696]], "sites_fractional": [["Ge", 0.0342, 0.0235, 0.4144], ["Ge", 0.2316, 0.2466, 0.4128], ["Ge", 0.9821, 0.4745, 0.3966], ["Ge", 0.2861, 0.7813, 0.4088], ["Ge", 0.5101, 0.9738, 0.4078], ["Ge", 0.7746, 0.2703, 0.4092], ["Ge", 0.5468, 0.5294, 0.4119], ["Ge", 0.7715, 0.7002, 0.4256], ["Ge", 0.1314, 0.3658, 0.3637], ["Ge", 0.3864, 0.1303, 0.3745], ["Ge", 0.136, 0.8837, 0.3701], ["Ge", 0.3854, 0.6235, 0.3718], ["Ge", 0.6353, 0.3813, 0.3684], ["Ge", 0.8797, 0.1186, 0.3715], ["Ge", 0.6482, 0.8552, 0.3694], ["Ge", 0.8729, 0.6327, 0.3656], ["Ge", 0.9976, 0.2435, 0.3271], ["Ge", 0.2585, 0.0097, 0.3292], ["Ge", 0.0065, 0.7584, 0.3289], ["Ge", 0.2558, 0.5037, 0.3289], ["Ge", 0.5023, 0.2548, 0.33], ["Ge", 0.7506, 0.9994, 0.3289], ["Ge", 0.5043, 0.7513, 0.3284], ["Ge", 0.7511, 0.505, 0.3259], ["Ge", 0.125, 0.125, 0.2865], ["Ge", 0.375, 0.375, 0.2865], ["Ge", 0.125, 0.625, 0.2865], ["Ge", 0.375, 0.875, 0.2865], ["Ge", 0.625, 0.125, 0.2865], ["Ge", 0.875, 0.375, 0.2865], ["Ge", 0.625, 0.625, 0.2865], ["Ge", 0.875, 0.875, 0.2865], ["Ge", 0.0, 0.0, 0.2456], ["Ge", 0.25, 0.25, 0.2456], ["Ge", 0.0, 0.5, 0.2456], ["Ge", 0.25, 0.75, 0.2456], ["Ge", 0.5, 0.0, 0.2456], ["Ge", 0.75, 0.25, 0.2456], ["Ge", 0.5, 0.5, 0.2456], ["Ge", 0.75, 0.75, 0.2456], ["Ge", 0.125, 0.375, 0.2047], ["Ge", 0.375, 0.125, 0.2047], ["Ge", 0.125, 0.875, 0.2047], ["Ge", 0.375, 0.625, 0.2047], ["Ge", 0.625, 0.375, 0.2047], ["Ge", 0.875, 0.125, 0.2047], ["Ge", 0.625, 0.875, 0.2047], ["Ge", 0.875, 0.625, 0.2047], ["Ge", 0.0, 0.25, 0.1637], ["Ge", 0.25, 0.0, 0.1637], ["Ge", 0.0, 0.75, 0.1637], ["Ge", 0.25, 0.5, 0.1637], ["Ge", 0.5, 0.25, 0.1637], ["Ge", 0.75, 0.0, 0.1637], ["Ge", 0.5, 0.75, 0.1637], ["Ge", 0.75, 0.5, 0.1637], ["Ge", 0.125, 0.125, 0.1228], ["Ge", 0.375, 0.375, 0.1228], ["Ge", 0.125, 0.625, 0.1228], ["Ge", 0.375, 0.875, 0.1228], ["Ge", 0.625, 0.125, 0.1228], ["Ge", 0.875, 0.375, 0.1228], ["Ge", 0.625, 0.625, 0.1228], ["Ge", 0.875, 0.875, 0.1228], ["Ge", 0.0018, 0.9974, 0.0788], ["Ge", 0.2503, 0.2453, 0.082], ["Ge", 0.9981, 0.5022, 0.0824], ["Ge", 0.248, 0.7526, 0.0838], ["Ge", 0.5023, 0.0055, 0.0818], ["Ge", 0.7507, 0.2458, 0.0813], ["Ge", 0.5057, 0.4989, 0.0841], ["Ge", 0.7533, 0.7524, 0.0792], ["Ge", 0.1303, 0.379, 0.0428], ["Ge", 0.3747, 0.1238, 0.0399], ["Ge", 0.13, 0.865, 0.0384], ["Ge", 0.3942, 0.6434, 0.049], ["Ge", 0.6172, 0.3682, 0.0426], ["Ge", 0.882, 0.131, 0.0379], ["Ge", 0.6408, 0.8988, 0.041], ["Ge", 0.8746, 0.6186, 0.0379], ["Ge", 0.9836, 0.2867, 0.001], ["Ge", 0.2783, 0.973, 0.0006], ["Ge", 0.0533, 0.6887, 0.0028], ["Ge", 0.3125, 0.534, 0.9974], ["Ge", 0.4561, 0.2869, 0.0018], ["Ge", 0.7471, 0.0279, 0.9934], ["Ge", 0.4955, 0.7856, 0.0087], ["Ge", 0.7551, 0.4717, 0.0007], ["O", 0.8958, 0.902, 0.5309], ["O", 0.0885, 0.6731, 0.8713], ["O", 0.2017, 0.5309, 0.6646], ["O", 0.2428, 0.4859, 0.8502], ["O", 0.311, 0.0024, 0.7888], ["Ge", 0.9665, 0.5866, 0.4735], ["O", 0.3912, 0.4081, 0.5117], ["O", 0.8468, 0.9725, 0.8768], ["O", 0.061, 0.7907, 0.6769], ["O", 0.9727, 0.304, 0.563], ["O", 0.7131, 0.2311, 0.454], ["O", 0.4371, 0.8441, 0.5903], ["O", 0.6211, 0.3427, 0.8081], ["O", 0.9131, 0.7714, 0.6119], ["O", 0.4425, 0.1063, 0.921], ["O", 0.0026, 0.7259, 0.4916], ["Ge", 0.2825, 0.6711, 0.4913], ["O", 0.8429, 0.4727, 0.7852], ["O", 0.8098, 0.046, 0.596], ["O", 0.8875, 0.1335, 0.7311], ["O", 0.8012, 0.8325, 0.4514], ["O", 0.4569, 0.8029, 0.7769], ["Si", 0.14, 0.4336, 0.8759], ["O", 0.6699, 0.4914, 0.9581], ["Ge", 0.3501, 0.1588, 0.6677], ["O", 0.6215, 0.6135, 0.7621], ["O", 0.618, 0.9501, 0.6408], ["O", 0.3183, 0.3793, 0.0064], ["O", 0.5149, 0.1843, 0.5038], ["Si", 0.7495, 0.9402, 0.9096], ["O", 0.6718, 0.8674, 0.5628], ["O", 0.018, 0.516, 0.7228], ["O", 0.0245, 0.7216, 0.9539], ["O", 0.5557, 0.071, 0.5764], ["O", 0.1507, 0.1401, 0.5777], ["Ge", 0.777, 0.9765, 0.5515], ["Ge", 0.4966, 0.5116, 0.4987], ["O", 0.1904, 0.9347, 0.7209], ["O", 0.2617, 0.345, 0.4511], ["O", 0.5552, 0.6072, 0.8995], ["O", 0.1508, 0.2948, 0.8841], ["O", 0.7561, 0.0094, 0.7959], ["Ge", 0.8992, 0.4846, 0.6914], ["Ge", 0.3206, 0.8784, 0.5586], ["Ge", 0.2517, 0.4065, 0.6408], ["O", 0.3836, 0.8676, 0.9844], ["O", 0.0515, 0.6121, 0.795], ["Ge", 0.3762, 0.4418, 0.8282], ["O", 0.5024, 0.2978, 0.9543], ["O", 0.3904, 0.8873, 0.425], ["O", 0.3788, 0.0965, 0.7126], ["O", 0.3334, 0.3209, 0.7998], ["O", 0.3969, 0.5458, 0.9549], ["O", 0.876, 0.7903, 0.8185], ["O", 0.8169, 0.5938, 0.4598], ["O", 0.2193, 0.746, 0.453], ["O", 0.282, 0.7543, 0.5329], ["O", 0.1197, 0.4946, 0.9178], ["O", 0.0779, 0.3548, 0.788], ["Ge", 0.2155, 0.3225, 0.7672], ["Ge", 0.7546, 0.025, 0.6437], ["O", 0.0623, 0.0788, 0.8999], ["O", 0.1846, 0.3102, 0.5215], ["Ge", 0.5787, 0.1728, 0.931], ["O", 0.2515, 0.4422, 0.7373], ["O", 0.614, 0.3639, 0.598], ["O", 0.1851, 0.181, 0.7502], ["O", 0.1565, 0.5646, 0.9968], ["O", 0.7472, 0.1563, 0.6701], ["Ge", 0.1854, 0.7931, 0.8617], ["Ge", 0.0336, 0.6252, 0.9157], ["O", 0.9397, 0.5411, 0.6469], ["Ge", 0.4491, 0.1263, 0.5452], ["O", 0.2011, 0.6935, 0.7262], ["O", 0.8935, 0.3308, 0.6874], ["O", 0.9746, 0.0297, 0.8069], ["O", 0.1923, 0.8981, 0.5849], ["O", 0.4295, 0.639, 0.4798], ["O", 0.6541, 0.1416, 0.9758], ["O", 0.8413, 0.9261, 0.6702], ["O", 0.4713, 0.8414, 0.9047], ["O", 0.3555, 0.0085, 0.5328], ["Si", 0.258, 0.3995, 0.4949], ["O", 0.1318, 0.1377, 0.4296], ["Ge", 0.3945, 0.8953, 0.812], ["Ge", 0.0121, 0.7613, 0.7967], ["Ge", 0.4571, 0.9889, 0.8883], ["O", 0.7423, 0.4504, 0.8634], ["O", 0.5866, 0.014, 0.4502], ["Ge", 0.6675, 0.4843, 0.5718], ["O", 0.5674, 0.5532, 0.541], ["O", 0.2196, 0.0395, 0.9595], ["O", 0.4991, 0.974, 0.8392], ["Ge", 0.193, 0.0038, 0.9115], ["Si", 0.1195, 0.811, 0.719], ["O", 0.0347, 0.0004, 0.6343], ["O", 0.7192, 0.2923, 0.7354], ["O", 0.3956, 0.4337, 0.6253], ["O", 0.0028, 0.4505, 0.8529], ["Ge", 0.5469, 0.5805, 0.9483], ["O", 0.3278, 0.7847, 0.8425], ["Ge", 0.0427, 0.2244, 0.9123], ["O", 0.6503, 0.249, 0.893], ["O", 0.5636, 0.4564, 0.457], ["O", 0.9536, 0.5677, 0.568], ["O", 0.162, 0.8535, 0.9074], ["Si", 0.8108, 0.2275, 0.7051], ["O", 0.7399, 0.0744, 0.5145], ["O", 0.4717, 0.3979, 0.865], ["Ge", 0.166, 0.0267, 0.6106], ["O", 0.8914, 0.563, 0.9128], ["O", 0.5797, 0.7083, 0.9745], ["O", 0.4831, 0.2111, 0.6486], ["Ge", 0.9654, 0.8683, 0.6475], ["Ge", 0.5651, 0.9259, 0.5942], ["O", 0.7703, 0.5453, 0.7086], ["O", 0.6018, 0.7292, 0.8352], ["Ge", 0.9904, 0.4737, 0.799], ["Ge", 0.8733, 0.4325, 0.8872], ["Ge", 0.7518, 0.3446, 0.7818], ["O", 0.0107, 0.8115, 0.7495], ["O", 0.3929, 0.2432, 0.5728], ["Ge", 0.9189, 0.4352, 0.5445], ["O", 0.7678, 0.4182, 0.5407], ["O", 0.2471, 0.2759, 0.6683], ["Ge", 0.266, 0.0496, 0.744], ["Ge", 0.8816, 0.6212, 0.6087], ["O", 0.6201, 0.6672, 0.4194], ["O", 0.9808, 0.4574, 0.4995], ["O", 0.7141, 0.8036, 0.9024], ["O", 0.3008, 0.0105, 0.8761], ["Ge", 0.8693, 0.1093, 0.7802], ["O", 0.1152, 0.8475, 0.8206], ["O", 0.7297, 0.5902, 0.6026], ["Ge", 0.9214, 0.8559, 0.4836], ["O", 0.8883, 0.3718, 0.421], ["O", 0.165, 0.3932, 0.5999], ["O", 0.2087, 0.5359, 0.4964], ["Ge", 0.4763, 0.3111, 0.61], ["O", 0.634, 0.0238, 0.9063], ["Ge", 0.5801, 0.7513, 0.8843], ["Ge", 0.5246, 0.6749, 0.7951], ["Ge", 0.7333, 0.6823, 0.7331], ["O", 0.4203, 0.5651, 0.8033], ["O", 0.8485, 0.2446, 0.8037], ["Ge", 0.125, 0.2854, 0.567], ["Ge", 0.6389, 0.1242, 0.4806], ["Ge", 0.8586, 0.942, 0.828], ["O", 0.9048, 0.2903, 0.9028], ["O", 0.0662, 0.238, 0.9616], ["O", 0.809, 0.9585, 0.9524], ["O", 0.8738, 0.3837, 0.9826], ["O", 0.0023, 0.9667, 0.4605], ["O", 0.2921, 0.047, 0.6387], ["Ge", 0.6184, 0.3554, 0.8591], ["O", 0.0526, 0.5598, 0.4325], ["Ge", 0.1673, 0.5482, 0.7132]]}, "structure_after_r2scan": {"lattice_angstrom": [[11.361, 0.0, 0.0], [0.0, 11.361, 0.0], [0.0, 0.0, 34.696]], "sites_fractional": [["Ge", 0.0305, 0.019, 0.4131], ["Ge", 0.2263, 0.2402, 0.4106], ["Ge", 0.9785, 0.4675, 0.3961], ["Ge", 0.2812, 0.779, 0.4066], ["Ge", 0.5026, 0.9693, 0.4066], ["Ge", 0.7691, 0.2674, 0.4079], ["Ge", 0.5396, 0.5259, 0.4092], ["Ge", 0.7662, 0.6934, 0.4234], ["Ge", 0.1289, 0.363, 0.3625], ["Ge", 0.3835, 0.1282, 0.3736], ["Ge", 0.133, 0.8822, 0.369], ["Ge", 0.3805, 0.6216, 0.371], ["Ge", 0.6323, 0.3789, 0.3676], ["Ge", 0.8754, 0.1147, 0.3719], ["Ge", 0.6423, 0.8569, 0.368], ["Ge", 0.8719, 0.6266, 0.365], ["Ge", 0.9939, 0.24, 0.3268], ["Ge", 0.2567, 0.0081, 0.3284], ["Ge", 0.0041, 0.7555, 0.3282], ["Ge", 0.2537, 0.5014, 0.3278], ["Ge", 0.5007, 0.2521, 0.3289], ["Ge", 0.7486, 0.9969, 0.3279], ["Ge", 0.5021, 0.7489, 0.3277], ["Ge", 0.7491, 0.502, 0.3253], ["Ge", 0.125, 0.125, 0.2865], ["Ge", 0.375, 0.375, 0.2865], ["Ge", 0.125, 0.625, 0.2865], ["Ge", 0.375, 0.875, 0.2865], ["Ge", 0.625, 0.125, 0.2865], ["Ge", 0.875, 0.375, 0.2865], ["Ge", 0.625, 0.625, 0.2865], ["Ge", 0.875, 0.875, 0.2865], ["Ge", 0.0, 0.0, 0.2456], ["Ge", 0.25, 0.25, 0.2456], ["Ge", 0.0, 0.5, 0.2456], ["Ge", 0.25, 0.75, 0.2456], ["Ge", 0.5, 0.0, 0.2456], ["Ge", 0.75, 0.25, 0.2456], ["Ge", 0.5, 0.5, 0.2456], ["Ge", 0.75, 0.75, 0.2456], ["Ge", 0.125, 0.375, 0.2047], ["Ge", 0.375, 0.125, 0.2047], ["Ge", 0.125, 0.875, 0.2047], ["Ge", 0.375, 0.625, 0.2047], ["Ge", 0.625, 0.375, 0.2047], ["Ge", 0.875, 0.125, 0.2047], ["Ge", 0.625, 0.875, 0.2047], ["Ge", 0.875, 0.625, 0.2047], ["Ge", 0.0, 0.25, 0.1637], ["Ge", 0.25, 0.0, 0.1637], ["Ge", 0.0, 0.75, 0.1637], ["Ge", 0.25, 0.5, 0.1637], ["Ge", 0.5, 0.25, 0.1637], ["Ge", 0.75, 0.0, 0.1637], ["Ge", 0.5, 0.75, 0.1637], ["Ge", 0.75, 0.5, 0.1637], ["Ge", 0.125, 0.125, 0.1228], ["Ge", 0.375, 0.375, 0.1228], ["Ge", 0.125, 0.625, 0.1228], ["Ge", 0.375, 0.875, 0.1228], ["Ge", 0.625, 0.125, 0.1228], ["Ge", 0.875, 0.375, 0.1228], ["Ge", 0.625, 0.625, 0.1228], ["Ge", 0.875, 0.875, 0.1228], ["Ge", 0.0002, 0.9957, 0.0785], ["Ge", 0.249, 0.245, 0.0816], ["Ge", 0.9951, 0.5029, 0.0827], ["Ge", 0.2474, 0.7516, 0.084], ["Ge", 0.5016, 0.0052, 0.0813], ["Ge", 0.7512, 0.2421, 0.0806], ["Ge", 0.5061, 0.4971, 0.0841], ["Ge", 0.7525, 0.7533, 0.0792], ["Ge", 0.1226, 0.3765, 0.0452], ["Ge", 0.3711, 0.1206, 0.0386], ["Ge", 0.1271, 0.8611, 0.038], ["Ge", 0.3891, 0.6375, 0.0488], ["Ge", 0.6152, 0.3641, 0.0425], ["Ge", 0.8777, 0.1235, 0.0353], ["Ge", 0.6361, 0.8944, 0.0397], ["Ge", 0.8723, 0.6184, 0.0375], ["Ge", 0.9808, 0.2854, 0.0021], ["Ge", 0.2738, 0.9662, 0.9999], ["Ge", 0.0495, 0.6861, 0.001], ["Ge", 0.3061, 0.5282, 0.9976], ["Ge", 0.4545, 0.2838, 0.0013], ["Ge", 0.7398, 0.019, 0.9901], ["Ge", 0.4899, 0.7797, 0.0084], ["Ge", 0.7526, 0.4687, 0.0017], ["O", 0.8825, 0.898, 0.5278], ["O", 0.0628, 0.663, 0.8686], ["O", 0.1764, 0.5158, 0.6614], ["O", 0.2166, 0.4764, 0.8453], ["O", 0.2942, 0.997, 0.7864], ["Ge", 0.9569, 0.5813, 0.4725], ["O", 0.3771, 0.4031, 0.5105], ["O", 0.827, 0.9637, 0.8721], ["O", 0.041, 0.7818, 0.6724], ["O", 0.9529, 0.2906, 0.5581], ["O", 0.7015, 0.2308, 0.4524], ["O", 0.4187, 0.8353, 0.5857], ["O", 0.5965, 0.3313, 0.8055], ["O", 0.8873, 0.7609, 0.6082], ["O", 0.4277, 0.0834, 0.9245], ["O", 0.9947, 0.7196, 0.4913], ["Ge", 0.2665, 0.6629, 0.4874], ["O", 0.8164, 0.4564, 0.7823], ["O", 0.7911, 0.0353, 0.5931], ["O", 0.8634, 0.1238, 0.7267], ["O", 0.7997, 0.8281, 0.4478], ["O", 0.4313, 0.7941, 0.775], ["Si", 0.117, 0.4251, 0.8727], ["O", 0.6643, 0.4846, 0.9594], ["Ge", 0.3246, 0.1458, 0.6637], ["O", 0.5923, 0.6051, 0.7573], ["O", 0.5987, 0.9353, 0.636], ["O", 0.3215, 0.3738, 0.0049], ["O", 0.4994, 0.1777, 0.5004], ["Si", 0.7318, 0.9277, 0.9054], ["O", 0.6537, 0.8624, 0.5568], ["O", 0.9906, 0.4985, 0.7194], ["O", 0.0066, 0.7128, 0.9523], ["O", 0.5349, 0.0637, 0.5733], ["O", 0.1297, 0.1287, 0.5726], ["Ge", 0.7619, 0.9705, 0.5475], ["Ge", 0.4811, 0.5055, 0.4953], ["O", 0.1647, 0.918, 0.7209], ["O", 0.2557, 0.3412, 0.4486], ["O", 0.5504, 0.5922, 0.8995], ["O", 0.1309, 0.2872, 0.8815], ["O", 0.7316, 0.9947, 0.7911], ["Ge", 0.8714, 0.4727, 0.6877], ["Ge", 0.3026, 0.8684, 0.5538], ["Ge", 0.2268, 0.3932, 0.6368], ["O", 0.3786, 0.861, 0.9836], ["O", 0.0229, 0.5955, 0.7915], ["Ge", 0.3503, 0.4307, 0.8238], ["O", 0.4917, 0.2878, 0.9525], ["O", 0.3854, 0.8819, 0.4246], ["O", 0.351, 0.0821, 0.7087], ["O", 0.3073, 0.3073, 0.7967], ["O", 0.3934, 0.5448, 0.9558], ["O", 0.8498, 0.7764, 0.8145], ["O", 0.8075, 0.5899, 0.4594], ["O", 0.2068, 0.743, 0.4498], ["O", 0.2664, 0.7409, 0.53], ["O", 0.0992, 0.4865, 0.9145], ["O", 0.0505, 0.3385, 0.7855], ["Ge", 0.1879, 0.3074, 0.7646], ["Ge", 0.7327, 0.0128, 0.6399], ["O", 0.0451, 0.0744, 0.9006], ["O", 0.1703, 0.3011, 0.5176], ["Ge", 0.5607, 0.1611, 0.9299], ["O", 0.2225, 0.4266, 0.7345], ["O", 0.5892, 0.3518, 0.5938], ["O", 0.1589, 0.1659, 0.7473], ["O", 0.1545, 0.5693, 0.9912], ["O", 0.7193, 0.1425, 0.6668], ["Ge", 0.1563, 0.7834, 0.8573], ["Ge", 0.0128, 0.6166, 0.914], ["O", 0.9169, 0.5368, 0.645], ["Ge", 0.4307, 0.1168, 0.5407], ["O", 0.1732, 0.6771, 0.7228], ["O", 0.862, 0.3198, 0.6821], ["O", 0.9505, 0.0137, 0.8016], ["O", 0.173, 0.8879, 0.5795], ["O", 0.4137, 0.6319, 0.4762], ["O", 0.6483, 0.1329, 0.972], ["O", 0.822, 0.9168, 0.6668], ["O", 0.4539, 0.8223, 0.9025], ["O", 0.3383, 0.9983, 0.5279], ["Si", 0.2455, 0.3926, 0.4923], ["O", 0.1247, 0.1354, 0.4284], ["Ge", 0.3716, 0.8869, 0.8107], ["Ge", 0.9839, 0.7443, 0.792], ["Ge", 0.443, 0.9729, 0.8885], ["O", 0.721, 0.4339, 0.8619], ["O", 0.582, 0.0066, 0.4489], ["Ge", 0.6464, 0.4721, 0.5683], ["O", 0.5529, 0.5482, 0.5374], ["O", 0.1995, 0.0186, 0.959], ["O", 0.4792, 0.959, 0.8384], ["Ge", 0.1746, 0.9945, 0.9102], ["Si", 0.0937, 0.7955, 0.7156], ["O", 0.0137, 0.9881, 0.629], ["O", 0.6923, 0.2785, 0.7321], ["O", 0.3707, 0.4205, 0.6216], ["O", 0.9776, 0.438, 0.8506], ["Ge", 0.5434, 0.5756, 0.949], ["O", 0.3011, 0.7772, 0.8403], ["Ge", 0.028, 0.2208, 0.9127], ["O", 0.6191, 0.2315, 0.8881], ["O", 0.5491, 0.4494, 0.4542], ["O", 0.9311, 0.5544, 0.5656], ["O", 0.128, 0.8503, 0.9014], ["Si", 0.7831, 0.2157, 0.7011], ["O", 0.7274, 0.0768, 0.5131], ["O", 0.4475, 0.3939, 0.861], ["Ge", 0.1446, 0.0153, 0.6052], ["O", 0.8705, 0.5536, 0.911], ["O", 0.5769, 0.7062, 0.9735], ["O", 0.4577, 0.1989, 0.645], ["Ge", 0.944, 0.8578, 0.643], ["Ge", 0.5468, 0.9168, 0.5889], ["O", 0.7426, 0.5316, 0.7056], ["O", 0.5749, 0.7047, 0.8322], ["Ge", 0.963, 0.4572, 0.7969], ["Ge", 0.8512, 0.4215, 0.8866], ["Ge", 0.7256, 0.3287, 0.7786], ["O", 0.9801, 0.791, 0.7443], ["O", 0.3692, 0.2305, 0.5688], ["Ge", 0.8982, 0.423, 0.541], ["O", 0.7472, 0.4039, 0.5379], ["O", 0.2209, 0.262, 0.6642], ["Ge", 0.2421, 0.0357, 0.7414], ["Ge", 0.8582, 0.6102, 0.6055], ["O", 0.6143, 0.6618, 0.4183], ["O", 0.9668, 0.4498, 0.4976], ["O", 0.6984, 0.7922, 0.8958], ["O", 0.2868, 0.0011, 0.8763], ["Ge", 0.8449, 0.0945, 0.7755], ["O", 0.0912, 0.8293, 0.8142], ["O", 0.7073, 0.575, 0.6006], ["Ge", 0.9164, 0.8502, 0.4811], ["O", 0.8843, 0.3661, 0.4204], ["O", 0.1395, 0.3808, 0.5962], ["O", 0.1938, 0.5279, 0.4938], ["Ge", 0.4519, 0.2985, 0.606], ["O", 0.6144, 0.0091, 0.9028], ["Ge", 0.5629, 0.734, 0.8812], ["Ge", 0.496, 0.6627, 0.7912], ["Ge", 0.7055, 0.6708, 0.7285], ["O", 0.3908, 0.5517, 0.7969], ["O", 0.8217, 0.2276, 0.8], ["Ge", 0.1052, 0.2743, 0.562], ["Ge", 0.6278, 0.1221, 0.478], ["Ge", 0.834, 0.9284, 0.8237], ["O", 0.8866, 0.2814, 0.9033], ["O", 0.061, 0.2422, 0.9609], ["O", 0.7915, 0.9444, 0.9481], ["O", 0.8689, 0.3794, 0.9833], ["O", 0.0016, 0.96, 0.4594], ["O", 0.2679, 0.0338, 0.6346], ["Ge", 0.5933, 0.3452, 0.8565], ["O", 0.0451, 0.5556, 0.4321], ["Ge", 0.1394, 0.5318, 0.7097]]}, "definitions": "The barrier for holes is the channel's valence edge less the insulator's, and that for electrons is the insulator's conduction edge less the channel's. By our own rule, the glass's valence edge passes over one filled level for every 20 anions, which in oxides usually puts it 0.2 to 0.7 eV under the highest, and with nitrogen can put it further. Its conduction edge passes over up to as many empty levels that are spread over fewer than ten atoms.", "run_times": ["r²SCAN and HSE06 on the channel's crystal in our DFT code (8 atoms): 44 s on 16 vCPUs (Intel Xeon).", "melt, quench and vibrations of the glass with PET-MAD, 6 runs (114 atoms): 1,705 to 5,040 s each on 4 vCPUs (AMD EPYC, Intel Xeon).", "r²SCAN relaxation of the glass in our DFT code, 6 runs (114 atoms): 172 to 354 s each on 16 vCPUs (AMD EPYC, Intel Xeon).", "levels of the glass in our DFT code, once with HSE06 and twice with dielectric-dependent PBE0, 6 runs (114 atoms): 438 to 730 s each on 16 vCPUs (AMD EPYC, Intel Xeon).", "melt and quench of the insulator on the channel with PET-MAD, 10 runs (245 atoms): 631 to 1,643 s each on 16 vCPUs (AMD EPYC, Intel Xeon).", "r²SCAN relaxation of the stack in our DFT code, 10 runs (245 atoms): 333 to 1,395 s each on 16 vCPUs (AMD EPYC, Intel Xeon)."]}